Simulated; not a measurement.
{"step": "Al(CH3CH(CH2)CH3)2(iPr-amd)* → Al(CH3CH(CH2)CH3)2* + iPr-amd*", "abbreviations": {"CH3CH(CH2)CH3": "isobutyl, C4H9", "iPr-amd": "N,N'-diisopropylacetamidinate, C8H17N2"}, "face": "Ni₂Al₃(10-11)", "about": "Part of a network of reactions for the thermal atomic layer deposition of Ni2Al3 on itself. The slab was cut from the crystal at rev-vdW-DF2's lattice (a = 4.023, c = 4.895 Å), and is 8.5 Å thick, with its lowest 56% of atoms held and Al outermost. In rev-vdW-DF2 it had the lowest surface energy of 27 endings of 9 low-index faces that aren't polar, each in its smallest cell, at chemical potentials midway between those of the film's equilibria with its two neighbouring solids. In rev-vdW-DF2's tests of this slab with Cl, CO and an adatom, a finer k-mesh than the energies' moved an energy of adsorption by up to 0.01 eV (0.9%), a wider cell (where the site was the same) by 0.01 eV (0.9%), and more held layers by 0.04 eV (2.9%), where the percentages are of those energies' mean size.", "method": "Plane-wave PAW DFT in our DFT code. rev-vdW-DF2 made the structures and vibrations, from starts that learned potentials proposed, and r²SCAN+rVV10, optB88-vdW and RPBE are single points on those structures. optB88-vdW is close kin to rev-vdW-DF2, so their agreement shows little, and RPBE has no dispersion, so it binds large fragments too weakly. A star marks what is adsorbed. Each fragment is alone in its cell on a clean face, where a film that grows is crowded and rough. Energies are electronic, with no zero-point energy unless they say so. The slab is Al96Ni48, with its lowest 80 atoms held, in a cell of 1.93 nm² by 27.5 Å, with a dipole correction. Its k-mesh is 2×2 shifted for structures and 3×3 for energies, which are extrapolated from a Gaussian smearing of 0.2 eV. Each energy had a search for lower electronic states. rev-vdW-DF2's also tested for a magnet, and the other methods have spin only where it found one. Wavenumbers are with the slab held still, so by the reduced mass the stretch of a bond to one of its atoms is too low, by up to about half where that atom is much the lighter. Reactants and products are each at their lowest found, and apart, from runs that aren't among those timed here. Free molecules and solids were relaxed in rev-vdW-DF2 too, in cells and meshes of their own, and each method has one cutoff for them and the slab. Atoms count as bonded within 1.22 times the sum of their covalent radii plus 0.1 Å, and hollows of different stacking aren't told apart.", "search": "The learned potential PET-MAD began 32 scans, and refined the lowest, which it also tried at 24 other places. Another learned potential climbed from 32 copies of the lowest tops. A second search began from a low pose of Al(CH3CH(CH2)CH3)2(iPr-amd)* that DFT had relaxed. DFT tried 3 of the lowest paths, and a lower one may exist. Moves between sites and conformers are taken to be faster than the step. One calculator jumped between all these structures, which is the likely cause of any warning on its trajectory's energy.", "known_errors": ["Against 15 barriers of small molecules on Ru, Rh, Ir and NiAl, derived from measurements (three are those of functionals that match molecular beams, one of them RPBE), the mean absolute error was 0.41 eV (46% of the mean size) in rev-vdW-DF2, 0.50 (55%) in r²SCAN+rVV10, 0.35 (39%) in optB88-vdW and 0.16 (18%) in RPBE. On average rev-vdW-DF2 put the 7 from the gas 0.56 eV (77%) too low, the 5 splittings on the surface 0.29 eV (31%) too low and the 3 recombinations 0.28 eV (22%) too high. In rev-vdW-DF2, 29 differences between them of over 0.2 eV (0.87 on average) were 58% off, and 86% had the right sign. So rev-vdW-DF2 missed our pass mark (0.2 eV and 25%, with differences under 50% off and 85% right in sign). RPBE met it. Trends between faces are barely tested. No measured case had a halogen, a precursor or a large ligand, or was on Mo or a silicide.", "In all 26 whole reactions that were checked against tabulated enthalpies (of metal halides, carbonyls and RuO₄), all four methods put the way from the gaseous precursor to the film too far uphill, by a mean 1.6 to 1.9 eV a molecule (47% to 57% of the mean size). Their spread doesn't show this error, and how it's shared among the steps is unknown.", "A random 162 steps were searched again on PET-MAD alone, about three times as hard and from another seed. In rev-vdW-DF2 its top was over 0.1 eV lower (about 14% of a typical barrier) in 24, and that much higher in 11. Only 10 of the lower ones were converged saddles that lead to the products, and those were at most 0.5 eV lower.", "As a test of the program alone, VASP made r²SCAN+rVV10 single points on the same structures for 1099 steps of smaller fragments without spin. Its barriers differed from our DFT code's by a mean 0.004 eV (0.6% of their mean size), and by at most 0.03."], "outcome": "The top is a saddle that was converged on DFT's forces, with a negative curvature along its mode. DFT relaxations from its two sides gave the structures before and after it. Those could stop at 0.05 eV/Å, so either may be a shelf and no true minimum.", "top_above_the_reactants_eV": {"r²SCAN+rVV10": 0.72, "optB88-vdW": 0.66, "RPBE": 0.23}, "top_above_the_free_molecule_eV": {"r²SCAN+rVV10": -1.03, "optB88-vdW": -1.18, "RPBE": 1.22, "signs": "differ, but only by RPBE's"}, "reaction_energy_eV": {"rev-vdW-DF2": -0.73, "r²SCAN+rVV10": -0.79, "optB88-vdW": -0.6, "RPBE": -1.38, "range": "0.78 eV, 89% of their mean size (0.19 eV without RPBE)", "signs": "agree"}, "rates": {"about": "By transition-state theory, at kT/h over the highest in free energy of the top and the two sides, with no tunnelling, diffusion or count of equivalent paths. Where two fragments meet, a constant is per site, and is to be multiplied by both coverages. The adsorbate's atoms vibrate harmonically on a rigid slab, with imaginary modes and those under 50 cm⁻¹ raised to that, which understates the entropy of what is loosely bound.", "°C": [200, 300, 400], "forward": {"rev-vdW-DF2_zero_point_change_to_the_top_eV": 0.03, "rev-vdW-DF2_prefactor_over_the_top_at_300_°C_per_s": "7.0e+13", "log10_rate_constant_per_s": {"rev-vdW-DF2": [7.1, 8.3, 9.2], "r²SCAN+rVV10": [5.7, 7.2, 8.2], "optB88-vdW": [6.4, 7.8, 8.7], "RPBE": [10.9, 11.5, 11.9], "range": [5.2, 4.3, 3.7], "range_without_RPBE": [1.4, 1.1, 1.0]}}, "backward": {"rev-vdW-DF2_zero_point_change_to_the_top_eV": 0.04, "rev-vdW-DF2_prefactor_over_the_top_at_300_°C_per_s": "2.3e+11", "log10_rate_constant_per_s": {"rev-vdW-DF2": [-3.2, -0.7, 1.1], "r²SCAN+rVV10": [-5.2, -2.3, -0.3], "optB88-vdW": [-2.4, -0.1, 1.6], "RPBE": [-6.3, -3.2, -1.1], "range": [3.9, 3.1, 2.7], "range_without_RPBE": [2.8, 2.2, 1.9]}}, "from_the_gas": {"about": "Of an ideal gas that is trapped at every collision, and then either leaves or takes this step, on 15 sites a nm².", "collisions_per_site_and_s_at_10_Pa": [4800.0, 4400.0, 4000.0], "log10_chance_per_collision": {"rev-vdW-DF2": [0.0, -0.1, -0.8], "r²SCAN+rVV10": [0.0, -0.2, -0.9], "optB88-vdW": [0.0, 0.0, -0.2], "RPBE": [-21.8, -19.4, -17.7], "range": [21.8, 19.4, 17.5], "range_without_RPBE": [0.0, 0.2, 0.7]}}}, "in_rev-vdW-DF2": {"apart": {"Al(CH3CH(CH2)CH3)2(iPr-amd)*": "C to 1 Al; N to 1 Al (×2)", "Al(CH3CH(CH2)CH3)2*": "Al to 4 Al; C to 1 Al", "iPr-amd*": "N to 1 Al (×2)"}, "along_the_path": {"before": {"eV_against_the_top_on_the_structures_mesh": -0.07, "parting_Al1–N44_Å": 2.28, "bonded": "Al to 2 Al; N to 1 Al (×2)"}, "top": {"eV_against_the_top_on_the_structures_mesh": 0.0, "parting_Al1–N44_Å": 2.52, "bonded": "Al to 3 Al; N to 1 Al (×2)"}, "after": {"eV_against_the_top_on_the_structures_mesh": -0.93, "parting_Al1–N44_Å": 5.46, "bonded": "Al to 2 Al; N to 1 Al (×2)"}}, "at_the_top": {"bonds_to_the_slab_Å": {"Al1–Al(s)": [2.72, 3.05, 3.12], "N33–Al(s)": [2.01], "N44–Al(s)": [2.05]}, "own_bonds_Å": {"Al1–C2": 2.02, "C2–C5": 1.54, "C5–C7": 1.53, "C5–C11": 1.53, "Al1–C15": 2.03, "C15–C18": 1.54, "C18–C20": 1.53, "C18–C24": 1.53, "C28–C32": 1.51, "C32–N33": 1.32, "N33–C34": 1.5, "C34–C36": 1.53, "C34–C40": 1.53, "C32–N44": 1.39, "N44–C45": 1.52, "C45–C47": 1.52, "C45–C51": 1.53}, "bader_charge_e": -1.03, "bader_charges_e": {"Al1": 1.57, "C2": -0.67, "C5": 0.09, "C7": 0.02, "C11": 0.02, "C15": -0.64, "C18": 0.09, "C20": 0.01, "C24": 0.02, "C28": 0.02, "C32": 0.96, "N33": -1.34, "C34": 0.29, "C36": 0.02, "C40": 0.02, "N44": -1.36, "C45": 0.3, "C47": 0.0, "C51": 0.01}, "work_function_eV": {"clean": 3.88, "with_it": 3.23}, "largest_move_of_a_slab_atom_Å": 0.47, "wavenumbers_cm-1": "70i 34 43 50 54 60 61 67 80 87 96 102 108 114 135 139 151 158 163 172 182 187 204 213 226 242 249 252 266 273 283 291 299 310 318 333 361 372 373 390 407 413 416 436 484 493 498 555 592 608 621 663 677 770 800 805 810 858 890 895 899 900 911 919 926 931 932 939 939 972 993 995 999 1008 1043 1055 1083 1103 1116 1119 1142 1145 1149 1150 1163 1167 1185 1192 1258 1284 1292 1297 1307 1308 1309 1330 1337 1341 1344 1349 1353 1355 1359 1364 1366 1371 1383 1386 1408 1411 1415 1419 1421 1425 1426 1432 1435 1438 1440 1442 1443 1445 1450 1450 1454 1465 1511 2840 2858 2861 2901 2902 2905 2913 2916 2920 2920 2922 2924 2928 2931 2943 2957 2961 2971 2976 2977 2981 2982 2984 2988 2988 2991 2992 2997 3001 3013 3019 3030 3037 3038 3111"}}, "notes": ["Whatever has over nine atoms other than H is in a wider cell than the rest. Each energy is taken against its own cell's clean slab.", "In RPBE the reactant lies above the free molecule at this structure, so that method's rates here mean little.", "No barrier was sought between the gas and its adsorbed state."], "run_times": ["a search for a fragment's poses with the learned potential PET-MAD (198 atoms): 1,892 s on 16 vCPUs (AMD EPYC).", "a search for a step's saddles with the learned potential PET-MAD, 2 runs (198 atoms): 1,052 to 8,874 s each on 16 vCPUs (Intel Xeon).", "rev-vdW-DF2 search for a saddle and its ends in our DFT code, with the learned potential PET-MAD choosing the steps, 3 runs (198 atoms): 296 to 7,595 s each on 16 vCPUs (AMD EPYC, Intel Xeon).", "rev-vdW-DF2 relaxation of a slab in our DFT code (144 atoms): 128 s on 16 vCPUs (Intel Xeon).", "rev-vdW-DF2 single point on a slab in our DFT code, with a search for lower electronic states, 2 runs (144 atoms): 99 to 707 s each on 16 vCPUs (AMD EPYC, Intel Xeon).", "r²SCAN+rVV10 single point on a slab in our DFT code, with a search for lower electronic states, 2 runs (144 to 198 atoms): 380 to 398 s each on 16 vCPUs (AMD EPYC, Intel Xeon).", "optB88-vdW single point on a slab in our DFT code, with a search for lower electronic states, 2 runs (144 to 198 atoms): 102 to 105 s each on 16 vCPUs (AMD EPYC).", "RPBE single point on a slab in our DFT code, with a search for lower electronic states, 2 runs (144 to 198 atoms): 76 to 98 s each on 16 vCPUs (AMD EPYC).", "searches for saddles and their ends with a learned potential, and not DFT (198 atoms): 22 s on one shared H100.", "a run of our DFT code that needed more memory (198 atoms): 281 s on 16 vCPUs (AMD EPYC).", "rev-vdW-DF2 single point on a slab in our DFT code, with a search for lower electronic states (198 atoms): 323 s on 32 vCPUs (AMD EPYC).", "rev-vdW-DF2 force constants of an adsorbate by finite differences in our DFT code, 9 runs (198 atoms): 1,440 to 5,158 s each on 16 vCPUs (AMD EPYC, Intel Xeon)."]}